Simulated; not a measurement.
{"title": "A matched pair for the selective deposition of Ru: Ru(tmm)(CO)₃, with Et₂S₂ as the inhibitor, on Ru(0001) and on SiOCH", "precursor": "Ru(tmm)(CO)₃ [tricarbonyl(trimethylenemethane)ruthenium]", "inhibitor": "Et₂S₂ [diethyl disulfide]", "series": ["Selective deposition: Ru(tmm)(CO)₃ [tricarbonyl(trimethylenemethane)ruthenium], after each inhibitor, on two surfaces. The first is bare Ru(0001), and the second is methylated amorphous SiO₂ (a model of SiOCH), with 2.8 Si–CH₃ and 1.4 OH per nm²"], "method": "Plane-wave PAW DFT, on periodic slabs. Learned potentials quenched any glass and proposed the poses and paths, and r²SCAN+rVV10 refined the lowest, so it gives the structures, bond lengths and charges. The other functionals' energies are single points on those structures, with hybrids only where the slab has a gap. A lower pose or path may exist, and only a few sorts of first reaction were searched. On a layer those were up to three sorts at what is left of the surface, and one attack on the inhibitor.", "known_errors": "Such calculations failed our test of whether they predict a measured selectivity. A kinetic rule, which we fixed beforehand, turned their energies into a call of growth on one surface, on the other, or with no selectivity. It was right for 22 of 50 published cases (44%), where always saying “no selectivity” is right for 25. Of the 25 selective cases it got 6 and had 3 backwards, and it called 9 of the other 25 selective. Where all the functionals agreed it was right for 19 of 38. On 24 further cases it got 11, as does that same guess. This tests the slabs, the energies and that rule together, and says nothing of any one energy's accuracy. The simpler comparisons of rates that are given here weren't tested themselves, and neither they nor the methods' agreement should be read as a forecast of whether or where a film grows. Each surface is one small, ideal patch, which is taken to stay as it is. A rate is that of the most reactive site that was found, however scarce, so a face with few such sites can seem as reactive as one with many. Steps, grain boundaries, dirt, later reactions, the precursor's decomposition in the gas and the growth of nuclei are left out, so a ratio of first steps' rates isn't a film's selectivity. This method's transition states missed our check against measurements: r²SCAN+rVV10 put 18 of 19, mostly of small molecules on silicon and metals, lower against the gas than experiments do, and was off by 0.38 eV on average (76% of their mean size, or 3.7 decades in a rate at 250 °C), and rev-vdW-DF2 by 0.30 eV (59%). A second check judged r²SCAN+rVV10's mean errors by pass marks that we fixed beforehand. Its measurements are mostly of small molecules, and its desorptions mostly of weakly bound ones, near 200 K. The 55 free-energy barriers to desorption from metals were 22% off, mostly too high, which passes, but is no better than guessing one value for all (rev-vdW-DF2 was 30% off, mostly too low, and misses). Without Au and Ag r²SCAN+rVV10's error is 32%, which would miss. The 31 on bare oxides and graphite were 18% off, which passes (rev-vdW-DF2 was 29% off, and misses). The 20 prefactors of desorption were 1.5 decades off, mostly too high, which only just passes, but is no better than guessing one value for all. The 16 free-energy barriers to a first reaction on metals were 26% off, mostly too low, which misses (rev-vdW-DF2 was 26% off, mostly too low, and misses). The 14 free-energy barriers to a layer's decomposition on metals were 51% off, mostly too high, which misses, and is no better than guessing one value for all (rev-vdW-DF2 was 50% off, and misses). The worst was four times too high, in a perfect layer that left its fragments no free site, and 3 more layers gave no value. The 10 chances that a precursor reacts at a collision were 4.2 decades off, too high in 8, which misses, and is no better than guessing one value for all (rev-vdW-DF2 was 4.0 decades off, too high in 8, and misses). About half of those references are our estimates from the dose that saturates a face, whereas the calculation is for its best site. The 12 chances that H₂ or CH₄ reacts at a collision with a metal were 1.6 decades off, too high in 12, which passes (rev-vdW-DF2 was 1.0 decades off, too high in 10, and passes). The 43 full layers' densities were 27% off, which misses. On metals the outcome was right for 42 of 43 molecules that react on heating, and 18 of 27 that leave whole, which misses. Another 5 of its slowest cases hadn't ended. No rate was checked for a precursor of Mo, Ru or Hf, on a native oxide, or for any precursor on a layer. The SiOCH slab may not be in its lowest form. ", "definitions": "Energies are electronic ones, in eV, with no zero-point term. A binding energy, a top and a reaction energy count from the surface and the molecule apart, and are negative where they lie lower. A reaction's top is its highest saddle, or what stands in for one, and its products may lie higher still. Its barrier is that top above the whole molecule's bound state, as it's given. No barrier was searched between that state and the gas or a path's start, so the desorption barrier is taken as the binding's size. A reaction's values are those of the site where its path was followed, and its product may lie lower at another. A table of the fastest reaction's rates takes each method's own fastest at each temperature. But on a layer each reaction's way in from the gas was followed too, and gives the top where it's the harder step. A layer's loss counts from the intact layer, with any co-reactant apart. It's that of one of the better-held molecules, so a weaker one may go sooner, and the last ones later. A method that has no value for it is given r²SCAN+rVV10's in the fates. Those and the uptakes are a freshly dosed layer's, before any co-reactant. A star marks what is bound to the surface, and ·H a molecule or ligand that has taken up a hydrogen.", "rates": {"about": "Rates are by transition-state theory, from each named method's energies on r²SCAN+rVV10's structures, with a value for each temperature. The spread is the range of the methods' logarithms. rev-vdW-DF2 and optB88-vdW are close kin, so their agreement shows little. Gases are ideal, with their translation, rigid rotation, symmetry number and spin. Calculated vibrations are r²SCAN+rVV10's harmonic ones, of the whole molecule and of the surface's light atoms that it engages. A small imaginary one counts as real, and any under 50 cm⁻¹ is raised to that. Estimated vibrations come from a rule of ours, which turns a gas's rigid motions into soft vibrations and is fitted to calculated ones, so their prefactors are only typical ones. On 919 calculated states, most of them outside that fit, it misses the free energy's thermal part by 12% on average (about 13-fold in a rate at 280 °C), and by far more with bulky ligands, so it's shifted to match a like calculated state where there is one. For a bulky precursor that is bonded or reacting on an insulator's layer, that shift instead comes from fits of ours to how tightly its structure is held, made on about 4,000 calculated states. With each face left out in turn, they miss those states' thermal part by 5% on average (about threefold in a rate at 250 °C). They're less sure in the most crowded states, and at a top that is no saddle. On a conductor's layer the same fits are used, and are less sure, since they were made on insulators. They're corrected there by half of their mean miss on the clean face, for that precursor or else for others. Every site is taken to cover 0.2 nm², to match the calculated one, to ignore its neighbours and to trap each molecule that strikes it while it's empty. Desorption follows from that by detailed balance. “At once” marks a constant over kT/h, about 10¹³ s⁻¹, where this theory fails and no spread is given. A reaction's rate is how fast an unreacted site is converted for good, if that were its only reaction. A product can fall back until its by-product leaves, or until a further step uses it up, which is assumed to take a second. Only the time that a site spends unreacted is counted, so a rate can exceed that step's. A reaction with no barrier, whose product lies below the bound molecule, is taken straight from the gas, with no wait as that molecule, so its rate is an upper limit. A layer's group that leaves as a molecule counts as lost only once it's in the gas. An H atom that splits off an arriving molecule on a metal is assumed not to return. The rate includes the wait for a molecule, so it can't exceed the collisions, and methods that all reach that limit may still differ on the barrier. Tunnelling, other conformers and a weakly bound molecule's free gliding are left out, so the spread isn't the whole error. These are single steps on an ideal face, and not rates of growth.", "celsius": [150, 250, 350], "pressures_Pa": {"precursor": 10, "inhibitor": 100}}, "surfaces": {"Ru(0001)": {"is": "bare Ru(0001)", "work_function_eV": {"r²SCAN+rVV10": 5.15}}, "SiOCH": {"is": "methylated amorphous SiO₂ (a model of SiOCH), with 2.8 Si–CH₃ and 1.4 OH per nm²", "note": "This is one patch of 1.5 nm² of one glass, whose sites differ from each other and from other patches'. It has strained small rings, and hollows about 5 Å deep. Its methyls are all on top, where a real low-k film also has them inside, and often pores.", "slab's_band_edges_from_the_vacuum_eV": {"r²SCAN+rVV10": {"highest_filled": -7.73, "lowest_empty": -1.43}, "HSE06-D3(BJ)": {"highest_filled": -8.57, "lowest_empty": -1.24}}}}, "precursor_on_the_clean_surfaces": {"Ru(0001)": {"doubts": ["Some of these results are doubtful; see the notes after them."], "whole_molecule": {"held_by": "10 bonds between its C and the face's Ru, 3 bonds between its Ru and the face's Ru and 1 bond between its O and the face's Ru", "shortest_distances_Å": {"its C to the face's Ru": 2.0, "its Ru to the face's Ru": 2.66, "its O to the face's Ru": 2.19}, "its_most_stretched_bond": "Ru–C, by 61%", "bader_charge_of_the_bound_molecule_e": -1.39, "binding_energy_eV": {"r²SCAN+rVV10": -4.17, "rev-vdW-DF2": -3.54, "optB88-vdW": -3.2, "spread": "0.97 eV (23%)"}, "vibrations": "calculated", "desorption": {"log10_prefactor_per_second_at_250_C": 18.9, "log10_rate_constant_per_second": {"r²SCAN+rVV10": [-32.3, -22.5, -15.8], "rev-vdW-DF2": [-24.7, -16.3, -10.7], "optB88-vdW": [-20.7, -13.1, -8.0], "spread": [11.6, 9.4, 7.8]}}}, "fastest_reaction_by_r²SCAN+rVV10_at_250_C": {"equation": "Ru(tmm)(CO)₃ → C₇H₅O₃Ru* + H*, by C–H scission", "doubts": ["Its top is the highest structure on the lowest way through all that DFT's search calculated, and may be no true saddle.", "Some of these results are doubtful; see the notes after them."], "sort": "scission of one of its C–H bonds", "lengths_at_its_top_Å": {"C–H, parting": 1.57}, "bader_charge_of_the_gas's_atoms_at_its_end_e": -1.74, "reaction_energy_eV": {"r²SCAN+rVV10": -4.55, "rev-vdW-DF2": -3.88, "optB88-vdW": -3.49, "spread": "1.06 eV (23%)"}, "vibrations": "calculated", "log10_prefactor_per_second_at_250_C": 13.1, "notes_on_the_results": {"doubts": ["An approximate top stands in for its transition state, so its rate is rough."]}}, "other_reactions": [{"equation": "Ru(tmm)(CO)₃ → Ru(tmm)(CO)₂* + CO*", "doubts": ["Some of these results are doubtful; see the notes after them."], "r²SCAN+rVV10": {"reaction_energy_eV": -4.26}, "notes_on_the_results": {"doubts": ["At 250 °C its product mostly falls back.", "Its top has no imaginary vibration among the atoms that were moved, so it's very flat, or needs more of the face to move.", "Its reaction energy is that of a lower form of the product, to which no way was calculated."]}}], "notes_on_the_results": {"doubts": ["The bound molecule has a bond far longer than in the gas (Ru–C, by 61%), so it's only loosely called whole. Its binding, and the barriers that count from it, are those of a molecule that has already opened or partly come apart."]}}, "SiOCH": {"cell": "1.45 nm², 109 atoms before the gas, 1×1 k-points and 540 eV", "whole_molecule": {"held_by": "1 hydrogen bond between its O and the face's H", "shortest_distances_Å": {"its O to the face's H": 2.1}, "bader_charge_of_the_bound_molecule_e": 0.0, "binding_energy_eV": {"r²SCAN+rVV10": -0.62, "rev-vdW-DF2": -0.55, "optB88-vdW": -0.78, "HSE06-D3(BJ)": -0.7, "ωB97M-V": -0.64, "spread": "0.23 eV (37%)"}, "vibrations": "calculated", "desorption": {"log10_prefactor_per_second_at_250_C": 17.4, "log10_rate_constant_per_second": {"r²SCAN+rVV10": [11.4, 12.6, "at once"], "rev-vdW-DF2": [12.3, "at once", "at once"], "optB88-vdW": [9.5, 11.0, 12.0], "HSE06-D3(BJ)": [10.5, 11.8, 12.7], "ωB97M-V": [11.2, 12.4, "at once"], "spread": [2.8, null, null]}}}, "fastest_reaction_by_r²SCAN+rVV10_at_250_C": {"equation": "O–H* + Ru(tmm)(CO)₃ → O–Ru(CO)₃(tmm·H)*", "doubts": ["Some of these results are doubtful; see the notes after them."], "sort": "addition of the face's O–H to its tmm ligand and its Ru", "lengths_at_its_top_Å": {"O–H, parting": 0.99, "H–C, forming": 1.87, "Ru–O, forming": 2.7}, "bader_charge_of_the_gas's_atoms_at_its_end_e": 0.73, "reaction_energy_eV": {"r²SCAN+rVV10": -0.94, "rev-vdW-DF2": -0.77, "optB88-vdW": -1.09, "HSE06-D3(BJ)": -0.95, "ωB97M-V": -1.05, "spread": "0.32 eV (34%)"}, "vibrations": "calculated", "log10_prefactor_per_second_at_250_C": 13.0, "notes_on_the_results": {"doubts": ["By r²SCAN+rVV10 at 250 °C its product mostly falls back, so its rate rests on the assumed further step, and would be higher if that is quicker.", "Its saddle is very loose, or another motion's.", "Its reaction energy is that of a lower form of the product, to which no way was calculated."]}}, "other_reactions": [{"equation": "Ru(tmm)(CO)₃ → Ru(tmm)(CO)₂* + CO", "r²SCAN+rVV10": {"reaction_energy_with_the_by_product_in_the_gas_eV": 1.17}}]}}, "inhibitor_on_the_clean_surfaces": {"Ru(0001)": {"whole_molecule": {"held_by": "no bond or hydrogen bond, going by distances", "shortest_distances_Å": {"its H to the face's Ru": 2.16}, "bader_charge_of_the_bound_molecule_e": 0.0, "binding_energy_eV": {"r²SCAN+rVV10": -0.86, "rev-vdW-DF2": -0.65, "optB88-vdW": -0.76, "spread": "0.21 eV (24%)"}, "vibrations": "calculated", "desorption": {"log10_prefactor_per_second_at_250_C": 16.7, "log10_rate_constant_per_second": {"r²SCAN+rVV10": [6.7, 8.6, 9.9], "rev-vdW-DF2": [9.2, 10.7, 11.6], "optB88-vdW": [7.9, 9.6, 10.7], "spread": [2.5, 2.1, 1.7]}}}, "fastest_reaction_by_r²SCAN+rVV10_at_250_C": {"equation": "Et₂S₂ → C₂H₅S* + C₂H₅S*", "doubts": ["Some of these results are doubtful; see the notes after them."], "sort": "scission of its S–S bond", "bader_charge_of_the_gas's_atoms_at_its_end_e": -0.59, "reaction_energy_eV": {"r²SCAN+rVV10": -5.25, "rev-vdW-DF2": -4.71, "optB88-vdW": -4.54, "spread": "0.71 eV (14%)"}, "vibrations": "calculated", "notes_on_the_results": {"doubts": ["No barrier was found on the path to its product, so its rate is an upper limit.", "Its reaction energy is that of a lower form of the product, to which no way was calculated."]}}}, "SiOCH": {"cell": "1.45 nm², 109 atoms before the gas, 1×1 k-points and 540 eV", "whole_molecule": {"held_by": "1 hydrogen bond between its S and the face's H", "shortest_distances_Å": {"its S to the face's H": 2.23}, "bader_charge_of_the_bound_molecule_e": 0.06, "binding_energy_eV": {"r²SCAN+rVV10": -0.75, "rev-vdW-DF2": -0.71, "optB88-vdW": -0.96, "HSE06-D3(BJ)": -0.88, "ωB97M-V": -0.8, "spread": "0.25 eV (33%)"}, "vibrations": "calculated", "desorption": {"log10_prefactor_per_second_at_250_C": 17.0, "log10_rate_constant_per_second": {"r²SCAN+rVV10": [9.5, 11.0, 12.0], "rev-vdW-DF2": [10.0, 11.4, 12.3], "optB88-vdW": [7.0, 8.9, 10.2], "HSE06-D3(BJ)": [8.0, 9.7, 10.9], "ωB97M-V": [8.9, 10.5, 11.5], "spread": [3.0, 2.5, 2.1]}}}, "reactions": "None was found, of the sorts that are searched."}}, "inhibitor_layers": {"Ru(0001)": {"form": "a layer of C₂H₅S from Et₂S₂, held by S–Ru bonds (Et₂S₂ → 2 C₂H₅S*)", "molecules_in_the_cell": 4, "molecules_per_nm2": 2.5, "height_Å": 5.0, "bonds_to_the_face": {"S–Ru": {"for_each_molecule": 6.0, "mean_Å": 2.35}}, "share_of_the_face_hidden_from_above": 0.94, "widest_opening_from_above_Å": 1.0, "widest_opening_with_one_missing_Å": 5.0, "energy_of_adding_the_first_eV": {"r²SCAN+rVV10": -5.54, "rev-vdW-DF2": -4.97, "optB88-vdW": -4.79, "spread": "0.75 eV (14%)"}, "loss_by_heat": {"equation": "C₂H₅S* → C₂H₅* + S*", "doubts": ["Some of these results are doubtful; see the notes after them."], "reaction_energy_eV": {"r²SCAN+rVV10": 0.09, "rev-vdW-DF2": 0.03, "optB88-vdW": 0.0, "spread": "0.09 eV"}, "vibrations": "calculated and estimated", "log10_rate_of_crossing_its_top_per_molecule_per_second": {"r²SCAN+rVV10": [6.7, 7.9, 8.8], "rev-vdW-DF2": [7.6, 8.6, 9.4], "optB88-vdW": [7.4, 8.5, 9.2], "spread": [0.9, 0.7, 0.6]}, "notes_on_the_results": {"doubts": ["By r²SCAN+rVV10 at 250 °C its product mostly falls back, so its rate of crossing is an upper limit on its decomposing by this path.", "In C₂H₅S* → C₂H₅* + S* nothing was followed to the gas. Its products lie where the path ended, which may be far above their lowest places. So the molecule may decompose nearly as fast as it crosses that top.", "The layer is crowded, in that its weakest molecule gains 1.2 eV less than a lone one in r²SCAN+rVV10. Any one molecule's loss can relieve that, so a fast loss may only thin the layer."]}}}, "SiOCH": {"no_layer": "No layer was built, since by r²SCAN+rVV10 the whole molecule leaves within a second even at 100 °C, and no reaction that was found would leave a lasting product within an hour at 1 kPa and up to 400 °C."}}, "precursor_on_a_full_layer": {"Ru(0001)": {"note": "These take the layer as given, though r²SCAN+rVV10 doesn't show it to stay at 150 or 250 or 350 °C.", "cell": "1.57 nm², with 164 atoms in the slab and its layer, 2×2 k-points and a cutoff of 540 eV", "whole_molecule": {"held_by": "no bond or hydrogen bond, going by distances", "shortest_distances_Å": {"its H to an inhibitor's H": 2.3}, "height_of_its_Ru_above_the_undisturbed_layer's_highest_heavy_atom_Å": 3.9, "bader_charge_of_the_bound_molecule_e": -0.01, "binding_energy_eV": {"r²SCAN+rVV10": -0.42, "rev-vdW-DF2": -0.35, "optB88-vdW": -0.51, "spread": "0.16 eV (38%)"}, "vibrations": "estimated", "desorption": {"log10_rate_constant_per_second": {"r²SCAN+rVV10": ["at once", "at once", "at once"], "rev-vdW-DF2": ["at once", "at once", "at once"], "optB88-vdW": [12.8, "at once", "at once"]}}}, "fastest_reaction_by_r²SCAN+rVV10_at_250_C": {"equation": "Ru(tmm)(CO)₃ → C₇H₅O₃Ru* + H*, by C–H scission", "doubts": ["Some of these results are doubtful; see the notes after them."], "sort": "scission of one of its C–H bonds", "lengths_at_its_top_Å": {"C–H, parting": 1.63}, "reaction_energy_eV": {"r²SCAN+rVV10": 0.12, "rev-vdW-DF2": 0.25, "optB88-vdW": 0.06, "spread": "0.19 eV (158%)"}, "vibrations": "estimated", "log10_prefactor_per_second_at_250_C": 11.9, "notes_on_the_results": {"doubts": ["By r²SCAN+rVV10 at 250 °C its H could return within a second, so its rate holds only if that H is carried off.", "Its saddle wasn't followed down to the reactants and the products.", "The search moved inhibitors by up to 2.8 Å across the face, and the energies include that. No barrier to those moves was calculated, so the layer may block more than this shows."]}}}}, "precursor_on_a_layer_with_one_molecule_missing": {"Ru(0001)": {"note": "These take the layer as given, though r²SCAN+rVV10 doesn't show it to stay at 150 or 250 or 350 °C.", "cell": "1.57 nm², with 148 atoms in the slab and its layer, 2×2 k-points and a cutoff of 540 eV", "not_searched": ["No further reaction was searched, since in the learned potential the precursor reacts freely with the face itself."], "whole_molecule": {"held_by": "bonding of its C to the face's Ru", "shortest_distances_Å": {"its C to the face's Ru": 2.14}, "height_of_its_Ru_above_the_undisturbed_layer's_highest_heavy_atom_Å": 0.4, "bader_charge_of_the_bound_molecule_e": -0.85, "binding_energy_eV": {"r²SCAN+rVV10": -1.55, "rev-vdW-DF2": -1.27, "optB88-vdW": -1.41, "spread": "0.28 eV (18%)"}, "vibrations": "estimated", "desorption": {"log10_prefactor_per_second_at_250_C": 17.8, "log10_rate_constant_per_second": {"r²SCAN+rVV10": [-0.5, 3.0, 5.4], "rev-vdW-DF2": [2.9, 5.8, 7.7], "optB88-vdW": [1.1, 4.4, 6.5], "spread": [3.4, 2.8, 2.3]}}}, "other_reactions": [{"equation": "Ru(tmm)(CO)₃ → its products* (Ru–C parted)", "doubts": ["Some of these results are doubtful; see the notes after them."], "r²SCAN+rVV10": {"reaction_energy_eV": -2.99}, "notes_on_the_results": {"doubts": ["No barrier was found.", "That nothing hinders its way from the gas is the learned potential's finding alone.", "The search moved inhibitors by up to 2.0 Å across the face, and the energies include that. No barrier to those moves was calculated, so the layer may block more than this shows."]}}]}}, "comparison": {"about": "These are calculated steps on ideal slabs, and no forecast of whether or where a film grows, even where the methods agree. A rule that we built on such steps called 22 of 50 published cases of selective deposition rightly (44%), where always saying “no selectivity” gets 25. What follows comes from the same states as the rates above. The precursor's uptake is how often an empty site gains it for at least a second. Where the bound molecule stays that long, every collision is assumed to count, less any that a calculated saddle before that state turns back. Otherwise it's the collisions times the chance of its likeliest reaction that leaves its central atom there. It has a range where a product can fall back or carry that atom off, or where the whole molecule, if it ignored its neighbours, would fill most sites but leaves within a second, as the further step that uses that state up takes a second or no time. Where r²SCAN+rVV10 has a by-product leave within that second, its calculated exit is the further step, and gives no range. By our own criterion the inhibitor stays where a lone molecule takes the layer's form within 100 s at 100 Pa, and then can't return to the gas within a second. A form that loses an H to a metal, or an acidic one to a bare metallic nitride's N or a metal's adsorbed O (whose hop to the metal is assumed), stays instead unless it's over 0.2 eV uphill in free energy, with that H adsorbed or gone as H₂ at 0.1 Pa, and always where we lack the H's energy. The layer is then taken to be complete, unless heat removes one of its molecules, or takes one over the top of a scission on a metal (other than a β hydrogen's), within a second, which may only thin it, and the precursor then has no rate. Nor has it where a form that wouldn't last crosses such a top, or loses one of two fragments other than H, sooner than it returns to the gas. Otherwise, where no form stays the surface is taken to be clean, though a few molecules may still break there, and where only another form does, whose layer wasn't calculated, the precursor has no rate. A layer is full by our own cut-off on what a further molecule gains, and a missing molecule's site is as it was before the inhibitor came. Further bonds, cross-links and reactions of a molecule's leftover ligands are left out, and only a few sorts of loss were searched. A form that has given off a by-product is assumed not to return, though on a hydroxylated oxide it might, by taking a neighbouring OH's proton.", "the_inhibitor's_fate": {"Ru(0001)": {"r²SCAN+rVV10": ["thins or decomposes", "thins or decomposes", "thins or decomposes"], "rev-vdW-DF2": ["thins or decomposes", "thins or decomposes", "thins or decomposes"], "optB88-vdW": ["thins or decomposes", "thins or decomposes", "thins or decomposes"]}, "SiOCH": {"r²SCAN+rVV10": ["doesn't stay", "doesn't stay", "doesn't stay"], "rev-vdW-DF2": ["doesn't stay", "doesn't stay", "doesn't stay"], "optB88-vdW": ["doesn't stay", "doesn't stay", "doesn't stay"], "HSE06-D3(BJ)": ["doesn't stay", "doesn't stay", "doesn't stay"], "ωB97M-V": ["doesn't stay", "doesn't stay", "doesn't stay"]}}, "log10_of_the_precursor's_uptake_on_Ru(0001)_over_that_on_SiOCH": {"without the inhibitor": {"r²SCAN+rVV10": [11.0, 10.3, "8.9 to 11.4"], "rev-vdW-DF2": [11.2, "9.9 to 11.8", "9.0 to 12.7"], "optB88-vdW": [8.2, "7.5 to 8.8", "7.0 to 10.2"], "spread": [3.0, 3.0, 2.5]}}, "at_250_C": {"the inhibitor": "By r²SCAN+rVV10, on Ru(0001) the inhibitor thins or decomposes, and on SiOCH it doesn't stay. On Ru(0001) heat breaks up a better-held molecule of the layer in very roughly 10^-8 s (C₂H₅S* → C₂H₅* + S*, +0.1 eV), though its fragments may rejoin. What that leaves can differ from the calculated gap.", "without the inhibitor": "By r²SCAN+rVV10, on Ru(0001) the precursor binds by 4.2 eV and stays, and is assumed to be taken up at every collision, which is an upper limit, as any barrier on its way in is left out. On Ru(0001) its bound state already has a bond far longer than in the gas, and so is partly reacted. On SiOCH the precursor is taken up by reacting (O–H* + Ru(tmm)(CO)₃ → O–Ru(CO)₃(tmm·H)*), at about 10^-6 s⁻¹. On SiOCH that reaction may have an easier way than the one that is given, so the rate may be too low. Its calculated uptake is at least tenfold faster on Ru(0001) by all 3 methods."}}, "run_times": {"about": "Measured hours of all the calculations that this pair draws on, most of which other records share. A card is a GPU.", "programs": ["dft", "dft", "PET-MAD-S 1.6.0", "simple-dftd3 1.7"], "r²SCAN+rVV10": {"core_hours": 1418.66}, "rev-vdW-DF2": {"core_hours": 210.59}, "optB88-vdW": {"core_hours": 201.82}, "HSE06-D3(BJ)": {"core_hours": 3.0, "card_hours": 0.05}, "ωB97M-V": {"core_hours": 8.34, "card_hours": 0.1}, "searches, and other runs": {"core_hours": 439.19, "card_hours": 0.15}}}